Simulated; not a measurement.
{"formula": "Ga2(SeO3)3", "space_group": "P6_3/m", "property": "spin–orbit splittings at the band edges", "method": {"name": "r²SCAN with spin–orbit coupling", "program": "dft", "known_error": "In our tests on 11 semiconductors with no atom heavier than tellurium, r²SCAN's split-off energies were typically 5% under the measured ones (in Carrier and Wei, arXiv:cond-mat/0403409), while its gaps are usually too narrow, and its spin splittings have had only one test against measurement (Sakano et al., arXiv:1205.3005)."}, "notes": ["The bands, and so the gap, were made self-consistent with spin–orbit coupling, with no atom moved.", "The crystal has an inversion, which with time reversal keeps every level twofold, so no band's spins are split.", "Coordinates of k are in the reciprocal axes of the conventional cell.", "The remaining notes are on the crystal's structure and ground state.", "The gap in r²SCAN is typically 20 to 30% too narrow, by our tests."], "values": {"r²SCAN_gap_without_the_coupling_eV": 4.64, "r²SCAN_gap_with_the_coupling_eV": 4.63, "valence_top_at": "near k = (0, 0, 0.33)", "conduction_bottom_at": "Γ", "valence_spin_splitting_meV": 0, "valence_spin_splitting_coefficient_α_eV_Å": 0, "conduction_spin_splitting_meV": 0, "conduction_spin_splitting_coefficient_α_eV_Å": 0}, "structure": {"cell": {"a": 8.782, "c": 7.409}, "sites": [["Ga", "4f", "1/3", "2/3", 0.0577], ["Se", "6h", 0.513, 0.0477, 0.25], ["O", "6h", 0.1598, 0.6569, 0.25], ["O", "12i", 0.141, 0.4824, 0.576]], "relaxed_in": "r²SCAN", "starting_structure": "a guess, made by putting other elements into another crystal's structure, and relaxing or resizing it with learned potentials"}, "ground_state": {"method": "r²SCAN", "program": "dft", "energy_above_hull_meV_per_atom": 0, "magnetic_order": "none"}, "notes_on_the_results": {"notes": ["Without the coupling, neither edge is a threefold level that lies clear of the other bands, so no split-off energy is given."]}, "run_times": {"this_property": ["r²SCAN+SOC single point with band energies (28 atoms, 3×3×3 k-mesh, with a search for the band edges over many further k-points): 19 s on 16 vCPUs (AMD EPYC)."]}}